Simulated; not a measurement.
{"formula": "GaN", "space_group": "P6_3mc", "property": "point defect", "of": {"defect": "Hf on Ga's site"}, "method": {"name": "r²SCAN supercell at one k-point, searched from several starting structures in PBEsol, corrected for its size, and set against HSE06's band edges, with the energies of the states that are stable or nearly so from a larger supercell of 140 atoms", "program": "VASP 6.6.1, with our DFT code for the band edges and the permittivity, and pydefect 0.10.1 for the correction", "known_error": "Twenty donors' levels were 0.15 eV from measured ones on average, but the seven deeper than 0.1 eV were 0.4 off and the worst 1.4; formation energies were 0.5 eV off for Schottky and Frenkel pairs, nearly all in halides, and a like calculation of neutral oxygen vacancies was 0.8 eV off; those tests had no larger supercell."}, "notes": ["Charges from +1 to −1 were calculated, in a supercell of 72 atoms whose images lie 9.5 Å apart. There, at one mean-value k-point, away from Γ, VASP relaxed ten defect structures with PBEsol, and then, with r²SCAN, the best at each charge that the defect held. A relaxation stops, often at its first step in the second functional, once it is predicted to gain under 4 meV more in the first or 8 meV in the second, and that gain is counted. One that runs out of steps may have up to 50 meV left. The size correction (after Kumagai and Oba) uses a static permittivity of 9.6 to 10.6 by axis.", "Spin–orbit coupling is left out, though it is strong in the 5d shell of Hf, so any level or spin that involves that shell is less sure.", "The remaining notes are on the crystal's structure and ground state.", "The gap in r²SCAN is typically 20 to 30% too narrow, by our tests."], "caution": "Some of these results are doubtful; see the notes after them.", "structure": {"cell": {"a": 3.183, "c": 5.183}, "sites": [["Ga", "2b", "1/3", "2/3", 0], ["N", "2b", "1/3", "2/3", 0.3768]], "relaxed_in": "r²SCAN", "starting_structure": "a calculated one from the Materials Project"}, "values": {"host_band_gap_eV": 3.2, "stable_charges": [1, 0], "further_charges_may_be_stable": true, "transition_levels": [{"charges": "+1/0", "above_valence_band_eV": 3.17, "below_conduction_band_eV": 0.03, "kind": "shallow donor"}], "formation_energy_with_fermi_level_at_valence_band_top_eV": {"+1": -1.25, "0": 1.92}, "formation_energy_with_fermi_level_in_mid_gap_eV": 0.35, "growth_for_these_energies": {"favours_the_defect": "most", "chemical_potentials_from_elements_at_0_K_eV": {"Hf": -2.63, "Ga": 0.0}, "in_equilibrium_with": ["elemental Ga", "solid Hf₃N₄ from the Materials Project"]}}, "ground_state": {"method": "r²SCAN", "program": "our DFT code", "energy_above_hull_meV_per_atom": 0, "magnetic_order": "none"}, "notes_on_the_results": {"notes": ["Aligned by the mean electrostatic potential, HSE06's valence-band top lies 0.56 eV below r²SCAN's, and its conduction-band bottom 0.30 eV above r²SCAN's, whose gap is 2.34 eV with the supercell's settings. Unless it is said below, a deep level stays put while those edges move, so its depth changes by that edge's shift.", "With r²SCAN, VASP also relaxed the states that are stable or nearly so in a larger supercell, of 140 atoms whose images lie 12.2 Å apart, and corrected them likewise. That changed their energies by +0.03 eV at +1. The results include those changes, while the structures and any other state's energy are the first cell's. Counting from the valence-band top, the first cell alone gave (+1/0) shallow, about 0.027 eV from the conduction-band bottom by a hydrogen-like model.", "The level (+1/0) is shallow: no deeper state of its electron was found by a search that began in PBEsol, and a hydrogen-like model with a calculated band mass of 0.19 free-electron masses binds it by roughly 0.027 eV.", "At a charge of +1, it has 4 N at 2.04 Å, where Ga had 4 N at 1.95 Å.", "Where Hf has a partly filled d or f shell, its levels are less sure, since r²SCAN misplaces such a shell. At a charge of −1 the extra electrons spread widely from each of the search's usual starting structures that settled in PBEsol, whose conduction band lies too low. So three distorted starting structures were relaxed again at a k-point where that band lies 1.28 eV higher. None gave a settled structure with those electrons localised in the gap. A DX centre isn't ruled out.", "N₂ is taken as no richer than at 1000 K and 1 bar, and all else is at 0 K. With the Fermi level less than 1.25 eV above the valence-band top its energy is below zero, so it would form until it had pushed the Fermi level back.", "Only the nearest neighbours are listed, so longer bonds may be left out. HSE06 often makes so wide a gap too narrow, by a few tenths of an eV or, in the widest, by over 2 eV, so levels may lie further from one edge or both than is given, and one just inside the true gap may be missed. The edges' error also passes into the formation energies of charged states, and of those with a shallow or localised carrier.", "The functionals r²SCAN, HSE06 and DD-RSH-CAM agree that this defect can turn positive (a donor level), and that it is stable at a charge of +1 and 0. A level counts here however deep it is, and needn't dope the crystal. Further charges may be stable in each. The one level that can be compared is (+1/0): r²SCAN, HSE06 and DD-RSH-CAM make it shallow by the same hydrogen-like model, and differ by under 1% of the gap. These results aren't independent: each hybrid starts from r²SCAN's structures and spins and tries no other charge, and r²SCAN takes HSE06's band edges.", "Across a series of dopants on Ga's site in this crystal, r²SCAN, HSE06 and DD-RSH-CAM mostly agree on the trend of the levels that all three give as values. Among 13 dopants, 24 pairs of those levels have the same charges and lie at least 5% of the gap apart in some functional, and all three put 23 of these pairs in the same order. That leaves out any level that one of them doesn't settle, on which they may agree less. On whether a dopant can turn positive, negative, both or neither anywhere in the gap, they agree for 11 of the 13 whose stable charges all three give."]}, "run_times": {"this_property": ["Our DFT code, r²SCAN single point (4 atoms, 245 k-points): 5 s on 4 vCPUs (AMD EPYC).", "Our DFT code, HSE06 single point (4 atoms, 245 k-points): 9 s on 16 vCPUs (AMD EPYC).", "Our DFT code, r²SCAN single point with band energies (4 atoms, 486 k-points, bands at 4 k-points): 3 s on 4 vCPUs (AMD EPYC).", "Our DFT code, r²SCAN DFPT Γ-point phonons, permittivity and Born charges with their ground state (4 atoms, 486 k-points, further k-points of its own for the field's response): 17 s on 4 vCPUs (AMD EPYC).", "pydefect, finite-size charge corrections, 10 runs: 2 to 3 s each on 4 vCPUs, summing to 21 s.", "Its runs, timed or not, include those on the perfect crystal, and any on an element, but not those behind its hull of competing phases."]}}